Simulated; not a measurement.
{"formula": "Rb2WCl4F2", "space_group": "C2/m", "property": "orbital make-up of the electronic states", "method": {"name": "r²SCAN+U+rVV10 (U = 3 eV on W), with Löwdin's projections of the states", "program": "our DFT code", "known_error": "In our tests on eleven compounds of Cr to Ni, VASP's U, which acts on other orbitals than our DFT code's, gave the d states 1 to 9 points more of the valence edge, in one made the lowest empty state another band's, and moved the d states' centre up by up to 0.4 eV and the anion's p down by up to 0.6 in the five where those were compared, while another choice of orbitals often changes a share by 10 to 60% of itself."}, "notes": ["Our DFT code projects the states on free atoms' orbitals, made orthogonal by Löwdin's method, and our own script averages over energy, so counts and shares are approximate.", "A shell's centre is the mean energy of the middle 80% of its filled states, over all its element's atoms, and its marks are the means around their 10% and 90% points. Its count includes its share of the bonds, so a formally empty shell has one too.", "What a shell has below the lowest energy that is counted, as in the 2s bands of N, O and F, is left out, so its count can be short.", "Energies are from the valence-band top, and states are counted down to −12 eV, or −17 for Rb 4p. A shell may have gaps between its marks, so its centre is a mean and needn't be a level. Weight in a distant band can pull a mark far out, and the centre too.", "The U lowers the filled states of the shell that it acts on and raises the empty ones, so these figures depend on its size.", "The shares of the highest filled and the lowest empty state are means over any states that are degenerate with them. Those within 0.3 eV can differ, since a flatter band nearby can outweigh that state.", "The rest of the states lies in shells that aren't named, such as most elements' outer s, or in no orbital, as between the atoms. Most metals' empty p shells aren't projected on, so their neighbours' counts and shares take in part of that weight.", "These states are calculated without spin–orbit coupling, which would split Rb 4p and W 5d.", "The remaining notes are on the crystal's structure and ground state.", "The magnetic orders were compared without spin–orbit coupling, which is strong on W, and can change which is lowest.", "r²SCAN+U+rVV10 can choose the wrong magnetic order, or give one to a crystal that really has none."], "caution": "The crystal's structure or ground state is in some doubt; see the notes after the results.", "structure": {"cell": {"a": 11.199, "b": 6.986, "c": 5.584, "beta": 101}, "sites": [["Rb", "4i", 0.3337, 0, 0.6771], ["W", "2a", 0, 0, 0], ["Cl", "8j", 0.0976, 0.2454, 0.8016], ["F", "4i", 0.1388, 0, 0.2683]], "relaxed_in": "r²SCAN+U+rVV10 (U = 3 eV on W)", "starting_structure": "a calculated one from the Alexandria database"}, "values": {"filled_shells": {"Rb 4p": {"electrons_per_atom": 6.0, "centre_eV": -9.87, "lower_mark_eV": -10.0, "upper_mark_eV": -9.8}, "W 5d": {"electrons_per_atom": 3.6, "centre_eV": -3.74, "lower_mark_eV": -6.1, "upper_mark_eV": -0.2}, "Cl 3p": {"electrons_per_atom": 5.5, "centre_eV": -2.88, "lower_mark_eV": -4.8, "upper_mark_eV": -1.8}, "F 2p": {"electrons_per_atom": 5.6, "centre_eV": -4.81, "lower_mark_eV": -6.4, "upper_mark_eV": -3.1}}, "shares_within_0.3_eV_of_the_valence_band_top_percent": {"W 5d": 54, "Cl 3p": 25, "F 2p": 19, "the rest": 2}, "shares_within_0.3_eV_of_the_conduction_band_bottom_percent": {"W 5d": 76, "F 2p": 12, "Cl 3p": 8, "the rest": 3}, "shares_of_the_highest_filled_state_percent": {"W 5d": 52, "Cl 3p": 28, "F 2p": 18, "the rest": 2}, "shares_of_the_lowest_empty_state_percent": {"W 5d": 76, "F 2p": 12, "Cl 3p": 7, "the rest": 4}}, "ground_state": {"method": "r²SCAN+U+rVV10", "program": "our DFT code", "energy_above_hull_meV_per_atom": 6, "magnetic_order": "antiferromagnetic"}, "notes_on_the_results": {"notes": ["The highest energy at which Rb 4p holds most of the states is −9.77 eV, and the next band begins 3.20 eV above that.", "The remaining notes are on the crystal's structure and ground state.", "The electrons with a U may settle in several states, and this is the lowest that a search found in this cell.", "The gap in r²SCAN+U+rVV10 may be too narrow, but a U on Mo or W can also open a gap in a crystal that is really a metal."]}, "run_times": {"this_property": ["Our DFT code, r²SCAN+U+rVV10 single point with density of states (18 atoms, 48 k-points, 504-point k-mesh for the density of states, spin-polarised): 4.1 min on 16 vCPUs (Intel Xeon)."]}}